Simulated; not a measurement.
{"formula": "CsGaTe2", "space_group": "C2/c", "property": "surface energy and band edges", "of": {"face": "(1 1 -1)", "termination": "Cs, with Te at 0.12 Å and Cs2Te2 at 0.98 Å beneath it as cut"}, "method": {"name": "r²SCAN+rVV10 on a slab, with HSE06 for the band edges that are marked so", "program": "dft", "known_error": "In our tests on ten faces, ionisation energies were on average 0.4 eV off in HSE06 and 0.8 in r²SCAN, and up to 1.1 and 1.7 too low (MgO), and seven faces' affinities 0.3 and 0.4 eV off on average, and up to 0.9 and 1.2; the surface energy is untested."}, "notes": ["The band edges are the crystal's own, and leave out the face's states in the gap.", "The cut breaks 11.4 Cs–Te (3.82 to 4.22 Å) and 1.3 Ga–Te (2.65 Å) bonds per nm², for the two new faces together.", "The slab is bare and stoichiometric. A learned potential (PET-OMat) chose its cut and starting positions, from which r²SCAN+rVV10 relaxed it, with its middle held. A reconstruction may have been missed.", "The remaining notes are on the crystal's structure and ground state.", "The gap in r²SCAN+rVV10 is typically 20 to 30% too narrow, by our tests.", "With spin–orbit coupling a gap in r²SCAN+rVV10 is usually too narrow, so it needn't be nearer the real one than the gap without."], "caution": "Some of these results are doubtful; see the notes after them.", "values": {"surface_energy_J_per_m2": 0.38, "ionisation_energy_eV": 4.6, "electron_affinity_eV": 2.78, "ionisation_energy_hse06_eV": 4.87, "electron_affinity_hse06_eV": 2.58, "gap_at_face_eV": 0.42, "filled_surface_states_above_valence_top_eV": 0.82, "empty_surface_states_below_conduction_bottom_eV": 0.58, "tensile_surface_stress_averaged_over_directions_N_per_m": 0.0, "outer_atoms_move_out_from_slab_middle_A": {"Cs": 0.38}}, "structure": {"cell": {"a": 11.857, "b": 11.857, "c": 17.959, "beta": 99.49}, "sites": [["Cs", "8f", 0.0375, 0.1872, 0.4001], ["Cs", "8f", 0.2143, 0.4374, 0.1067], ["Ga", "8f", 0.1038, 0.1887, 0.6703], ["Ga", "8f", 0.1438, 0.4365, 0.8291], ["Te", "4e", 0, 0.4259, 0.25], ["Te", "4e", 0, 0.9485, 0.25], ["Te", "8f", 0.0433, 0.313, 0.9213], ["Te", "8f", 0.2077, 0.0622, 0.5802], ["Te", "8f", 0.2388, 0.1875, 0.2503]], "relaxed_in": "r²SCAN+rVV10", "starting_structure": "a measured one from the Crystallography Open Database", "slab": {"atoms": 96, "thickness_A": 23.7, "surface_cell": {"a": 8.38, "b": 18.91, "gamma": 83.6}}}, "ground_state": {"method": "r²SCAN+rVV10", "program": "dft", "energy_above_hull_meV_per_atom": 0, "magnetic_order": "none"}, "notes_on_the_results": {"notes": ["The values leave out spin–orbit coupling, which takes the crystal's gap from 1.82 to 1.69 eV, and can move both band edges.", "Another cut of this face, which the learned potential puts about as low or lower, wasn't calculated to the end or failed a check.", "The remaining notes are on the crystal's structure and ground state.", "Only estimates put some other structures of this formula higher, so one may still be lower. They rest partly on a stored DFT result in the DFT code's r²SCAN, shifted by a fit to the scale of the DFT code's r²SCAN+rVV10, and partly on a structure that a learned potential relaxed, and DFT didn't.", "The ground state's band edges weren't searched for again with spin–orbit coupling, so its gap with that may be too wide."]}, "run_times": {"this_property": ["The learned potential PET-OMat, first guess at the structure, which DFT may not use (32 atoms): 10 s on 4 vCPUs (Intel Xeon).", "The learned potential PET-OMat, screening and relaxations of candidate slabs, 4 runs: from 2.6 min (at most 128 atoms, 1 face) to 7.5 min (at most 128 atoms, 13 faces) on 16 vCPUs, summing to 18 min.", "r²SCAN+rVV10 relaxation in a fixed cell, 8 runs (cell with vacuum): from 39 s (32 atoms, 4 k-points, 4 steps) to 5.5 min (96 atoms, 6 k-points, 6 steps) on 16 vCPUs (Intel Xeon), summing to 16 min.", "r²SCAN+rVV10 single point, 19 runs: from 15 s (32 atoms, 18 k-points) to 13 min (96 atoms, 21 k-points, cell with vacuum) on 16 vCPUs (Intel Xeon), summing to 39 min.", "r²SCAN+rVV10 single point with band energies, 5 runs: from 10 s (32 atoms, 9 k-points, bands at 1 k-point) to 9.7 min (96 atoms, 6 k-points, bands at 17 k-points, cell with vacuum) on 16 vCPUs (Intel Xeon), summing to 22 min.", "HSE06 single point with band energies (32 atoms, 4 k-points, bands at 2 k-points): 50 s on 32 vCPUs (Intel Xeon).", "HSE06 single point, 4 runs (cell with vacuum): from 87 s (32 atoms, 4 k-points) to 6.0 min (64 atoms, 2 k-points) on 16 vCPUs (Intel Xeon), summing to 18 min.", "Together these used 31 vCPU-hours.", "These runs were for 5 cuts of its faces together."]}}